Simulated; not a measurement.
{"formula": "Zr3TiN4", "space_group": "Pm-3m", "property": "phonon-limited electrical resistivity", "method": {"name": "An attempt at harmonic phonons and their coupling to each spin's electrons by linear response in PBEsol, without spin–orbit coupling", "program": "dft", "known_error": "It leaves out magnons and disorder of the spins, and in our tests it gave 0.24 to 0.79 times the measured resistivities of seven magnets that are ordered at 300 K, and Fe's current a polarisation of 21%, against 77% measured in a film (arXiv:2412.20531)."}, "notes": ["It's in PBEsol since the DFT code's linear response in r²SCAN doesn't take magnets."], "caution": "The crystal's structure or ground state is in some doubt; see the notes after the results.", "structure": {"cell": {"a": 4.517}, "sites": [["Zr", "3c", 0, 0.5, 0.5], ["Ti", "1a", 0, 0, 0], ["N", "1b", 0.5, 0.5, 0.5], ["N", "3d", 0.5, 0, 0]], "relaxed_in": "r²SCAN", "starting_structure": "an ordered model of a disordered alloy, made by putting other elements into a structure from the Materials Project or the Crystallography Open Database and relaxing it with the learned potential PET-OMat"}, "values": {"resistivity_300K_microohm_cm": null}, "ground_state": {"method": "r²SCAN", "program": "dft", "energy_above_hull_meV_per_atom": 63, "magnetic_order": "antiferromagnetic", "kind_of_order_is_decided_in_this_method": false}, "notes_on_the_results": {"notes": ["No value is given. PBEsol loses its moments, so the response would be of another state than the ground state's. Either state may be the real one.", "The remaining notes are on the crystal's structure and ground state.", "The magnetic order is undecided, since the lowest states are too close to rank with confidence. Only some starts reach its moments, and DFT often gives such a metal moments that the real one lacks, so this one's may not be real."]}, "run_times": {"this_property": ["PBEsol single point, 3 runs (16 atoms): from 10 s (48 k-points, spin-polarised) to 26 s (504 k-points, spin-polarised) on 4 vCPUs (AMD EPYC), summing to 48 s.", "PBEsol relaxation (16 atoms, 200 k-points, spin-polarised, 5 steps): 8 s on 16 vCPUs (AMD EPYC).", "Together these used 5.3 vCPU-minutes."]}}